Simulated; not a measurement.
{"step": "Ru(dmbd)(CO)3* → Ru(dmbd)(CO)2* + CO*", "covered_by": "Ru*, 36 in the cell, or 22.3 a nm²", "abbreviations": {"dmbd": "2,3-dimethylbutadiene, C6H10"}, "face": "RuAl(100)", "about": "Part of a network of reactions for the thermal atomic layer deposition of RuAl on itself. The slab was cut from the crystal at rev-vdW-DF2's lattice (a = 2.993 Å), and is 8.8 Å thick, with its lowest 57% of atoms held and Al outermost. In rev-vdW-DF2 it had the lowest surface energy of 8 endings of 5 low-index faces that aren't polar, each in its smallest cell, at chemical potentials midway between those of the film's equilibria with its two neighbouring solids. In rev-vdW-DF2's tests of this slab with Cl, CO and an adatom, a finer k-mesh than the energies' moved an energy of adsorption by up to 0.02 eV (0.9%), a wider cell (where the site was the same) by 0.02 eV (0.9%), and more held layers by 0.02 eV (1.2%), where the percentages are of those energies' mean size.", "method": "Plane-wave PAW DFT in our DFT code. rev-vdW-DF2 made the structures and vibrations, from starts that learned potentials proposed, and r²SCAN+rVV10, optB88-vdW and RPBE are single points on those structures. optB88-vdW is close kin to rev-vdW-DF2, so their agreement shows little. RPBE has no dispersion, so it binds large fragments too weakly, to the slab and to each other. A star marks what is adsorbed. Energies are electronic, with no zero-point energy unless they say so. PET-MAD ran with D3 dispersion. The slab is Al72Ru54, with its lowest 72 atoms held, in a cell of 1.61 nm² by 30 Å, with a dipole correction. Its k-mesh is 2×2 shifted for structures and 3×3 for energies, which are extrapolated from a Gaussian smearing of 0.2 eV. Each energy had a search for lower electronic states. rev-vdW-DF2's also tested for a magnet, and the other methods have spin only where it found one. In a bond or a structure the slab's atoms are marked (s) and the layer's (l), and z is from the slab's highest atom under the layer alone. Atoms count as bonded within 1.22 times the sum of their covalent radii plus 0.1 Å, and hollows of different stacking aren't told apart. Wavenumbers are with the slab held still, so by the reduced mass the stretch of a bond to one of its atoms is too low, by up to about half where that atom is much the lighter. The layer is held still too, so the stretch of a heavy atom's bond to one of its light atoms can be several times too low. The layer serves as the surface. Its atoms stay near their places in the lowest arrangement found in which all touch the slab, and none of the slab's moves by over about 1.8 Å. Each energy is taken against that layer alone. Whatever the equation names is added to the whole layer. Whether such a layer would form, or last at a process's temperature, isn't tested here. Each reactant and product is at its lowest found, in a cell of its own with the whole layer.", "the_layer_alone_in_rev-vdW-DF2": {"copies_by_their_bonds": {"Ru to 4 Al and 1 Ru": 18, "Ru to 1 Al": 10, "no bond to the slab": 8}, "contacts_of_bonding_length_between_copies": {"Ru–Ru": 124}}, "search": "The learned potential PET-MAD began 18 scans and 40 guesses with the bonds half made, and refined the lowest. DFT tried 3 of its lowest paths, and a lower one may exist. Moves between sites are taken to be faster than the step.", "known_errors": ["Against 15 barriers of small molecules on Ru, Rh, Ir and NiAl, derived from measurements (three are those of functionals that match molecular beams, one of them RPBE), the mean absolute error was 0.41 eV (46% of the mean size) in rev-vdW-DF2, 0.50 (55%) in r²SCAN+rVV10, 0.35 (39%) in optB88-vdW and 0.16 (18%) in RPBE. On average rev-vdW-DF2 put the 7 from the gas 0.56 eV (77%) too low, the 5 splittings on the surface 0.29 eV (31%) too low and the 3 recombinations 0.28 eV (22%) too high. In rev-vdW-DF2, 29 differences between them of over 0.2 eV (0.87 on average) were 58% off, and 86% had the right sign. So rev-vdW-DF2 missed our pass mark (0.2 eV and 25%, with differences under 50% off and 85% right in sign). RPBE met it. Trends between faces are barely tested. No measured case had a halogen, a precursor or a large ligand, or was on Mo or a silicide.", "In all 26 whole reactions that were checked against tabulated enthalpies (of metal halides, carbonyls and RuO₄), all four methods put the way from the gaseous precursor to the film too far uphill, by a mean 1.6 to 1.9 eV a molecule (47% to 57% of the mean size). Their spread doesn't show this error, and how it's shared among the steps is unknown.", "That check is of clean faces. Among spectators only two values were checked, water's binding among O on Ru and CO's barrier to burning among O on Rh (with 0.44 of a layer, against the measured 0.5), and the mean absolute error was 0.18 eV (20% of the mean size) in rev-vdW-DF2, 0.33 (37%) in r²SCAN+rVV10, 0.18 (21%) in optB88-vdW and 0.27 (30%) in RPBE. These are too few for a pass.", "A lower arrangement may exist. A fragment that is no step's reactant has seldom had such a start.", "Of 161 random states and tops on covered faces, a search twice as long from another seed found one lower by over 0.1 eV for 29 (18%), by 1.12 eV at most, and only a higher one for 25. It found one for 1 of the 2 that had none.", "In 14 random cases with no spin in the narrower cells, VASP's r²SCAN+rVV10 gave the saddles' heights over their two ends within 0.008 eV of this program's on average (1.0% of their mean size), and 0.04 eV at worst."], "outcome": "The top is a saddle that was converged on DFT's forces, with a negative curvature along its mode. DFT relaxations from its two sides gave the structures before and after it. Those could stop at 0.05 eV/Å, so either may be a shelf and no true minimum.", "top_above_the_reactants_eV": {"covered": {"rev-vdW-DF2": 0.19, "r²SCAN+rVV10": 0.13, "optB88-vdW": 0.17, "RPBE": 0.1, "range": "0.09 eV, 61% of their mean size (0.06 eV without RPBE)"}, "clean": {"rev-vdW-DF2": 0.83, "r²SCAN+rVV10": 0.89, "optB88-vdW": 0.89, "RPBE": 0.96}}, "top_above_the_free_molecule_eV": {"covered": {"rev-vdW-DF2": -5.24, "r²SCAN+rVV10": -5.37, "optB88-vdW": -5.09, "RPBE": -2.66, "range": "2.71 eV, 59% of their mean size (0.28 eV without RPBE)", "signs": "agree"}, "clean": {"rev-vdW-DF2": -0.57, "r²SCAN+rVV10": -0.5, "optB88-vdW": -0.7, "RPBE": 1.1}}, "rise_of_the_top_from_the_clean_face_eV": {"rev-vdW-DF2": -4.68, "r²SCAN+rVV10": -4.87, "optB88-vdW": -4.4, "RPBE": -3.77, "range": "1.10 eV, 25% of their mean size (0.47 eV without RPBE)", "signs": "agree"}, "rates": {"about": "By transition-state theory, at kT/h over the highest in free energy of the top and the two sides, with no tunnelling, diffusion or count of equivalent paths. Where two fragments meet, a constant is per site, and is to be multiplied by both coverages. The adsorbate's atoms vibrate harmonically on a rigid slab, with imaginary modes and those under 50 cm⁻¹ raised to that, which understates the entropy of what is loosely bound. They leave out the layer's own vibrations and the entropy of its arrangements. The products apart have no energy here, so no rise to them is counted.", "°C": [200, 300, 400], "forward": {"rev-vdW-DF2_zero_point_change_to_the_top_eV": -0.03, "rev-vdW-DF2_prefactor_over_the_top_at_300_°C_per_s": "9.4e+12", "log10_rate_constant_per_s": {"rev-vdW-DF2": [11.2, 11.6, 11.8], "r²SCAN+rVV10": [11.9, 12.1, 12.3], "optB88-vdW": [11.5, 11.8, 12.0], "RPBE": [12.2, 12.4, 12.5], "range": [1.0, 0.8, 0.7], "range_without_RPBE": [0.7, 0.5, 0.5]}}, "from_the_gas": {"about": "Of an ideal gas that is trapped at every collision, and then either leaves or takes this step, on 15 sites a nm².", "collisions_per_site_and_s_at_10_Pa": [4900.0, 4500.0, 4100.0], "log10_chance_per_collision": {"rev-vdW-DF2": [0.0, 0.0, 0.0], "r²SCAN+rVV10": [0.0, 0.0, 0.0], "optB88-vdW": [0.0, 0.0, 0.0], "RPBE": [0.0, 0.0, 0.0], "range": [0.0, 0.0, 0.0], "range_without_RPBE": [0.0, 0.0, 0.0]}}}, "in_rev-vdW-DF2": {"apart": {"Ru(dmbd)(CO)3*": "Ru to 4 Ru; C to 1 Ru (×3); H to 1 Ru; C to 2 Ru; O to 1 Ru"}, "along_the_path": {"before": {"eV_against_the_top_on_the_structures_mesh": -0.07, "parting_Ru1–C22_Å": 2.09, "bonded": "Ru to 4 Ru; C to 1 Ru (×5); H to 1 Ru; O to 1 Ru"}, "top": {"eV_against_the_top_on_the_structures_mesh": 0.0, "parting_Ru1–C22_Å": 2.44, "bonded": "Ru to 4 Ru; C to 1 Ru (×5); H to 1 Ru; O to 1 Ru"}, "after": {"eV_against_the_top_on_the_structures_mesh": -0.1, "parting_Ru1–C22_Å": 3.19, "bonded": "Ru to 4 Ru; C to 1 Ru (×4); H to 1 Ru; O to 1 Ru; C to 2 Ru"}}, "at_the_top": {"bonds_to_the_slab_Å": {"Ru1–Ru(l)": [2.7, 2.8, 2.88, 2.91], "C2–Ru(l)": [2.07], "C5–Ru(l)": [2.23], "C11–Ru(l)": [2.22], "H13–Ru(l)": [1.87], "C20–Ru(l)": [1.99], "O21–Ru(l)": [2.28], "C22–Ru(l)": [1.92]}, "own_bonds_Å": {"C2–C5": 1.5, "C5–C6": 1.53, "Ru1–C10": 2.18, "C5–C10": 1.51, "Ru1–C11": 2.22, "C10–C11": 1.46, "C11–H13": 1.18, "C10–C14": 1.52, "Ru1–C18": 1.87, "C18–O19": 1.16, "Ru1–C20": 1.98, "C20–O21": 1.24, "Ru1–C22": 2.44, "C22–O23": 1.17}, "bader_charge_e": -0.94, "bader_charges_e": {"Ru1": 0.56, "C2": -0.2, "C5": -0.1, "C6": -0.0, "C10": -0.06, "C11": -0.28, "C14": 0.03, "C18": 0.93, "O19": -1.1, "C20": 0.54, "O21": -1.1, "C22": 0.78, "O23": -1.1}, "work_function_eV": {"the_layer_alone": 5.03, "with_it": 5.0}, "moment_of_the_cell_μB": {"the_layer_alone": 4.89, "with_it": 2.09}, "wavenumbers_cm-1": "139i 36 63 72 90 100 113 125 140 154 186 198 224 244 252 268 276 292 330 369 375 386 403 412 431 450 474 486 491 505 516 578 598 603 710 713 866 930 952 958 971 1008 1014 1089 1128 1169 1190 1254 1342 1355 1360 1369 1421 1424 1435 1448 1473 1837 1972 2096 2894 2909 2915 2935 2977 2997 3019 3032 3060", "structure_Å": "Ru1 0.00 0.00 5.11; C2 2.52 3.49 4.98; H3 3.42 2.95 5.32; H4 2.50 4.51 5.39; C5 1.24 2.74 5.17; C6 0.14 3.67 5.69; H7 -0.83 3.18 5.83; H8 0.45 4.08 6.67; H9 0.01 4.53 5.02; C10 1.38 1.46 5.96; C11 2.17 0.38 5.39; H12 2.65 -0.32 6.09; H13 2.99 0.78 4.63; C14 1.40 1.63 7.47; H15 1.60 0.68 7.98; H16 2.20 2.34 7.74; H17 0.46 2.03 7.86; C18 -0.59 -0.44 6.82; O19 -1.01 -0.70 7.87; C20 -1.68 1.01 4.81; O21 -2.55 1.81 5.16; C22 0.08 -2.44 5.04; O23 0.13 -3.12 5.99; Ru(l) 0.57 2.07 3.15; Ru(l) -1.71 0.13 3.03; Ru(l) 2.19 -0.19 3.25; Ru(l) 0.08 -2.01 3.17; Ru(l) 2.79 3.81 2.95; Ru(l) -3.47 2.30 3.13"}}, "notes": ["Ru(dmbd)(CO)3* is bound differently on the clean face (Ru to 1 Al; C to 1 Al; O to 1 Al (×2)), so the two faces' values are of unlike states.", "The two faces' tops are bound in unlike ways, so their difference includes a change of path."], "doubts": ["Some of these results are doubtful; see the notes after them."], "notes_on_the_results": {"doubts": ["Ru(dmbd)(CO)3* has a moment in r²SCAN+rVV10 that differs from rev-vdW-DF2's by over 2 μB, so that energy may include the slab's own magnetism.", "In rev-vdW-DF2 1 of 4 starts of Ru(dmbd)(CO)3* didn't stay as they were. The lowest of those became Ru(dmbd)(CO)2* + CO*, 0.57 eV below the given state, which may be short-lived.", "On PET-MAD 16 of 112 starts of Ru(dmbd)(CO)3* broke up, so it may split as it lands. Its state is only the lowest that stayed whole.", "The top has a moment in r²SCAN+rVV10 that differs from rev-vdW-DF2's by over 2 μB, so that energy may include the slab's own magnetism.", "The layer alone has a moment in r²SCAN+rVV10 and RPBE that differs from rev-vdW-DF2's by over 2 μB, so that energy may include the slab's own magnetism."]}, "run_times": ["a search for a fragment's layers with the learned potential PET-MAD (164 atoms): 3,886 s on 16 vCPUs (AMD EPYC).", "anneals by molecular dynamics, and relaxations with a learned potential, and not DFT (162 atoms): 92 s on one shared H100.", "relaxations with a learned potential, and not DFT (162 atoms): 1 s on one shared H100.", "rev-vdW-DF2 relaxation of a slab in our DFT code, 3 runs (162 atoms): 983 to 1,100 s each on 16 vCPUs (AMD EPYC, Intel Xeon).", "rev-vdW-DF2 single point on a slab in our DFT code, with a search for lower electronic states, 3 runs (162 to 185 atoms): 1,380 to 6,547 s each on 32 vCPUs (AMD EPYC, Intel Xeon).", "a search for a fragment's poses with the learned potential PET-MAD (185 atoms): 2,442 s on 16 vCPUs (AMD EPYC).", "a search for a step's saddles with the learned potential PET-MAD (185 atoms): 2,652 s on 16 vCPUs (AMD EPYC).", "rev-vdW-DF2 search for a saddle and its ends in our DFT code, with the learned potential PET-MAD choosing the steps (185 atoms): 13,437 s on 16 vCPUs (Intel Xeon).", "r²SCAN+rVV10 single point on a slab in our DFT code, with a search for lower electronic states, 2 runs (162 to 185 atoms): 793 to 2,790 s each on 32 vCPUs (AMD EPYC).", "optB88-vdW single point on a slab in our DFT code, with a search for lower electronic states, 2 runs (162 to 185 atoms): 394 to 558 s each on 32 vCPUs (AMD EPYC).", "RPBE single point on a slab in our DFT code, with a search for lower electronic states, 2 runs (162 to 185 atoms): 288 to 673 s each on 32 vCPUs (AMD EPYC).", "rev-vdW-DF2 single point on a slab in our DFT code, with a search for lower electronic states (162 atoms): 804 s on 16 vCPUs (Intel Xeon).", "rev-vdW-DF2 force constants of an adsorbate by finite differences in our DFT code, 4 runs (185 atoms): 5,881 to 20,905 s each on 16 vCPUs (Intel Xeon)."]}